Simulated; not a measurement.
{"material": "amorphous Mo₄₄B₂₆Zn₁₈Al₁₂", "family": "amorphous metals", "design": {"base": "Mo", "second": "B", "second_percent": 26, "third": "Zn", "third_percent": 18, "fourth": "Al", "fourth_percent": 12}, "nominal_atomic_percent": {"Al": 12.0, "B": 26.0, "Mo": 44.0, "Zn": 18.0}, "method": "One cell of this glass, which learned potentials quenched from the melt and DFT then relaxed. One cell's values scatter about the glass's. So fast a quench leaves more disorder than a real glass has, and the composition may really crystallise or unmix. VASP then calculated the cells in r²SCAN at one k-point, without spin. A cell counts as relaxed if no force is over 0.15 eV/Å. A learned potential proposes how the ions follow a strain, and directions in which it slides are pinned. That can leave one cell's modulus a fifth too high. The moduli are Voigt's averages, an upper bound. Neighbours are counted within the mean of their solid-angle shells (but within 0.4 Å of the sum of their covalent radii for a pair of B or P with B, Si, P or Ge), and their means are over the atoms. The mean bond length averages each kind of bond's median. The formation energy is from the elements' crystals and molecules, whose runs had their own cutoff and k-meshes, with no correction.", "check_against_measurements": {"summary": "Against measurements on amorphous metals, this method's mean error, and its root-mean-square error in a change, were: density 3% high and 9% (31 cases); Young's modulus 9% low and 17% (58 cases, and 2 with no value). Over amorphous materials of all sorts, they were 1% high and 2% for 50 bond lengths, and 1% high and 13% for 53 coordination numbers. No formation energy or thermal conductivity was compared. Magnetisations were compared almost only for alloys rich in Fe, Co and Ni. The spins start parallel, so a dilute alloy can keep a moment here and really be no ferromagnet, as Co₄₅Y₅₅ did, with 0.12 T.", "properties": {"density": {"bar": "missed, with an error in a change of 9%, against a bar of 5.5% and 80% for predicting no change", "least_change_taken_as_resolved": "10%"}, "Young's modulus": {"bar": "missed, with an error in a change of 17% (20% among films), against a bar of 11% and 81% for predicting no change", "least_change_taken_as_resolved": "22%"}}}, "caution": "Some of these results are doubtful; see the notes after them.", "atoms_in_the_cell": {"Al": 12, "B": 26, "Mo": 44, "Zn": 18}, "density_g_per_cm3": 7.754, "mean_coordination": 11.76, "mean_bond_length_angstrom": 2.635, "formation_energy_ev_per_atom": 0.012, "failures": ["It gave no elastic constants. The learned potential, which proposes the ions' moves, kept sliding into other minima."], "structure_from_the_learned_potential": {"cubic_cell_side_angstrom": 10.89, "positions_angstrom": {"Al": [[4.276, 8.938, 5.371], [5.046, 0.024, 0.357], [8.613, 8.556, 5.662], [7.842, 6.327, 4.802], [4.413, 9.857, 2.869], [7.332, 7.193, 10.452], [6.985, 10.834, 2.521], [5.037, 8.46, 9.807], [3.982, 0.205, 6.988], [0.119, 3.009, 2.826], [9.485, 4.76, 1.889], [6.548, 1.044, 8.79]], "B": [[6.865, 1.935, 4.016], [6.954, 9.93, 5.746], [2.287, 8.836, 2.89], [1.58, 9.452, 10.552], [8.582, 5.752, 9.384], [0.733, 8.97, 3.714], [4.485, 1.547, 9.082], [3.027, 6.028, 6.276], [6.753, 0.589, 6.638], [10.559, 10.555, 8.172], [4.695, 5.97, 9.001], [8.297, 2.771, 4.475], [1.199, 1.981, 0.92], [1.431, 2.931, 6.458], [5.269, 2.68, 4.493], [5.562, 7.119, 7.96], [1.255, 2.921, 10.155], [3.578, 5.094, 7.706], [2.21, 9.355, 6.461], [3.531, 6.912, 10.035], [5.951, 5.785, 3.756], [3.118, 5.857, 1.507], [5.34, 3.561, 1.003], [10.838, 3.762, 6.176], [9.978, 0.726, 6.912], [3.712, 4.313, 0.837]], "Mo": [[4.255, 4.398, 3.064], [2.096, 7.628, 5.04], [0.863, 0.613, 9.973], [5.429, 2.455, 6.925], [9.066, 0.927, 9.387], [10.541, 4.726, 9.76], [1.342, 6.715, 2.502], [3.347, 7.466, 7.865], [4.094, 7.121, 3.189], [1.289, 5.155, 7.298], [0.302, 8.965, 1.415], [1.431, 4.39, 1.07], [5.46, 0.386, 4.832], [6.626, 8.524, 3.999], [10.865, 1.845, 5.138], [8.393, 10.156, 7.612], [7.457, 4.624, 0.213], [9.99, 2.596, 0.275], [7.055, 1.878, 0.433], [9.863, 6.715, 0.27], [6.907, 3.851, 2.764], [2.779, 2.629, 8.192], [1.317, 7.174, 10.215], [5.208, 3.652, 9.545], [0.01, 9.753, 5.7], [3.302, 10.537, 9.38], [3.357, 2.228, 0.077], [0.337, 0.319, 2.905], [4.983, 1.7, 2.469], [2.379, 10.63, 4.495], [3.19, 8.314, 0.863], [2.708, 4.891, 9.732], [5.155, 6.544, 5.785], [9.63, 4.473, 4.557], [1.427, 0.604, 7.097], [8.449, 0.412, 4.994], [10.782, 2.632, 8.181], [2.479, 10.841, 1.35], [3.14, 2.03, 5.234], [6.678, 4.18, 5.408], [5.103, 5.963, 0.434], [5.827, 9.201, 7.44], [8.365, 2.33, 6.699], [9.934, 9.125, 9.914]], "Zn": [[10.445, 7.031, 8.219], [8.382, 8.662, 1.372], [10.522, 6.846, 5.594], [1.198, 9.061, 8.32], [3.974, 4.273, 5.775], [8.159, 3.339, 9.093], [8.815, 1.8, 2.605], [9.35, 0.053, 0.911], [1.664, 4.63, 4.49], [6.683, 5.2, 7.914], [2.446, 2.235, 2.729], [7.926, 7.518, 7.999], [7.297, 9.937, 10.182], [9.365, 9.496, 3.396], [9.66, 7.033, 3.072], [7.297, 6.474, 2.145], [5.859, 8.416, 1.401], [9.284, 4.949, 7.228]]}}, "structure_relaxed_by_dft": {"cubic_cell_side_angstrom": 10.874, "positions_angstrom": {"Al": [[4.472, 8.955, 5.32], [5.005, 0.062, 0.278], [8.536, 8.538, 5.655], [7.816, 6.38, 4.575], [4.398, 9.795, 2.861], [7.389, 7.252, 10.402], [6.937, 10.84, 2.417], [5.011, 8.438, 9.896], [4.022, 0.414, 6.961], [0.006, 2.946, 2.809], [9.375, 4.736, 1.965], [6.479, 1.084, 8.749]], "B": [[6.813, 2.168, 4.918], [6.776, 9.923, 5.755], [2.313, 8.842, 2.987], [1.586, 9.468, 10.572], [8.811, 6.129, 9.258], [0.776, 8.858, 3.818], [4.404, 1.463, 9.179], [3.316, 6.027, 6.371], [6.681, 0.682, 6.549], [10.458, 10.389, 8.185], [4.642, 5.913, 9.048], [8.363, 2.729, 4.438], [1.095, 1.958, 0.959], [1.31, 2.779, 6.5], [5.224, 2.825, 4.438], [5.512, 7.182, 8.108], [1.178, 2.904, 10.196], [3.753, 4.795, 7.659], [2.5, 9.373, 6.638], [3.521, 6.83, 10.146], [5.798, 5.516, 3.868], [3.024, 5.982, 1.011], [5.454, 3.525, 0.946], [10.681, 3.606, 6.235], [9.932, 0.649, 6.929], [3.743, 4.274, 0.544]], "Mo": [[4.087, 4.285, 2.673], [2.304, 7.634, 5.161], [0.791, 0.594, 9.964], [5.422, 2.693, 6.87], [9.056, 0.945, 9.311], [10.492, 4.729, 9.766], [1.393, 6.717, 2.449], [3.293, 7.411, 7.954], [4.094, 6.939, 3.224], [1.484, 4.99, 6.998], [0.308, 8.886, 1.433], [1.367, 4.406, 1.092], [5.387, 0.502, 4.724], [6.703, 8.685, 3.857], [10.782, 1.729, 5.098], [8.219, 10.204, 7.567], [7.537, 4.656, 0.175], [9.871, 2.618, 0.283], [7.082, 1.835, 0.434], [9.925, 6.666, 0.385], [6.886, 3.805, 2.855], [2.67, 2.498, 8.315], [1.324, 7.166, 10.224], [5.146, 3.616, 9.494], [10.869, 9.668, 5.743], [3.266, 10.423, 9.255], [3.228, 2.219, 0.154], [0.399, 0.259, 2.93], [4.85, 1.674, 2.446], [2.405, 10.673, 4.586], [3.177, 8.337, 0.927], [2.592, 4.86, 9.605], [5.473, 6.685, 5.938], [9.694, 4.49, 4.596], [1.394, 0.541, 7.093], [8.392, 0.35, 4.972], [10.741, 2.629, 8.247], [2.447, 10.839, 1.397], [3.071, 2.266, 5.313], [6.894, 4.326, 5.578], [5.197, 5.865, 0.399], [5.676, 9.303, 7.599], [8.403, 2.323, 6.682], [9.823, 8.859, 9.78]], "Zn": [[10.716, 6.913, 7.97], [8.351, 8.646, 1.41], [10.686, 6.846, 5.394], [1.166, 8.99, 8.287], [4.158, 4.571, 5.267], [7.94, 3.291, 9.007], [8.752, 1.683, 2.593], [9.394, 10.854, 0.833], [1.73, 4.648, 4.189], [6.695, 5.296, 8.14], [2.32, 2.244, 2.831], [7.841, 7.574, 7.9], [7.282, 9.957, 10.212], [9.357, 9.493, 3.396], [9.675, 7.035, 3.05], [7.179, 6.421, 2.159], [5.837, 8.387, 1.395], [9.229, 4.963, 7.257]]}}, "notes_on_the_results": {"known_limit": "This method's moduli of metallic glasses are probably too high for r²SCAN, because DFT's stresses are taken along the ions' moves that a learned potential proposes. "}, "run_times": ["melt and quench on the learned potential PET-MAD-S 1.6 (with VASP's single points, to correct its pressure), 6 runs (100 atoms): 7,542 to 7,615 s each on 4 vCPUs (AMD EPYC).", "r²SCAN relaxation in VASP, 6 runs (100 atoms): 1,306 to 3,121 s each on 16 vCPUs (AMD EPYC).", "r²SCAN elastic constants in VASP, 5 runs (100 atoms): 1,366 to 1,914 s each on 16 vCPUs (AMD EPYC, Intel Xeon).", "r²SCAN elastic constants in VASP, with no result: 582 s on 16 vCPUs (AMD EPYC)."]}